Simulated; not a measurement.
{"formula": "C10H16Cl2N2O4", "space_group": "P2_1/c", "property": "orbital make-up of the electronic states", "method": {"name": "r²SCAN+rVV10, with Löwdin's projections of the states", "program": "our DFT code", "known_error": "In our tests on 61 crystals, our DFT code and VASP agreed within 0.05 eV on a centre and 1 point on a share nine times in ten, but another choice of orbitals often changes a share by 10 to 60% of itself, and typically moves a centre by 0.1 eV, or by 0.3 for an early metal's d and 0.7 for a metal's p."}, "notes": ["Our DFT code projects the states on free atoms' orbitals, made orthogonal by Löwdin's method, and our own script averages over energy, so counts and shares are approximate.", "A shell's centre is the mean energy of the middle 80% of its filled states, over all its element's atoms, and its marks are the means around their 10% and 90% points. Its count includes its share of the bonds, so a formally empty shell has one too.", "What a shell has below the lowest energy that is counted, as in the 2s bands of N, O and F, is left out, so its count can be short.", "Energies are from the valence-band top, and states are counted down to −12 eV. A shell may have gaps between its marks, so its centre is a mean and needn't be a level. Weight in a distant band can pull a mark far out, and the centre too.", "The shares of the highest filled and the lowest empty state are means over any states that are degenerate with them. Those within 0.3 eV can differ, since a flatter band nearby can outweigh that state.", "The rest of the states lies in shells that aren't named, such as most elements' outer s, or in no orbital, as between the atoms."], "caution": "The crystal's structure or ground state is in some doubt; see the notes after the results.", "values": {"filled_shells": {"C 2p": {"electrons_per_atom": 2.6, "centre_eV": -5.82, "lower_mark_eV": -9.1, "upper_mark_eV": -2.3}, "H 1s": {"electrons_per_atom": 0.5, "centre_eV": -5.71, "lower_mark_eV": -8.9, "upper_mark_eV": -4.3}, "O 2p": {"electrons_per_atom": 4.6, "centre_eV": -3.77, "lower_mark_eV": -7.4, "upper_mark_eV": -1.0}, "N 2p": {"electrons_per_atom": 3.2, "centre_eV": -7.34, "lower_mark_eV": -9.5, "upper_mark_eV": -4.2}, "Cl 3p": {"electrons_per_atom": 5.1, "centre_eV": -3.65, "lower_mark_eV": -6.7, "upper_mark_eV": -1.8}}, "shares_within_0.3_eV_of_the_valence_band_top_percent": {"C 2p": 53, "O 2p": 26, "Cl 3p": 19, "the rest": 2}, "shares_within_0.3_eV_of_the_conduction_band_bottom_percent": {"C 2p": 50, "O 2p": 45, "H 1s": 1, "the rest": 3}, "shares_of_the_highest_filled_state_percent": {"C 2p": 53, "O 2p": 24, "Cl 3p": 20, "the rest": 2}, "shares_of_the_lowest_empty_state_percent": {"C 2p": 51, "O 2p": 45, "H 1s": 1, "the rest": 3}}, "structure": {"cell": {"a": 8.574, "b": 8.452, "c": 10.769, "beta": 123.82}, "sites": [["C", "4e", 0.0225, 0.1011, 0.4039], ["C", "4e", 0.1482, 0.5239, 0.1565], ["C", "4e", 0.1725, 0.0894, 0.5561], ["C", "4e", 0.252, 0.5906, 0.6139], ["C", "4e", 0.4145, 0.7048, 0.0582], ["H", "4e", 0.1146, 0.6407, 0.5328], ["H", "4e", 0.2413, 0.0374, 0.1193], ["H", "4e", 0.2833, 0.6499, 0.9713], ["H", "4e", 0.3093, 0.6434, 0.7232], ["H", "4e", 0.3255, 0.5788, 0.4601], ["H", "4e", 0.4668, 0.6512, 0.1663], ["H", "4e", 0.5096, 0.5707, 0.6403], ["H", "4e", 0.5183, 0.6944, 0.0302], ["O", "4e", 0.2888, 0.5394, 0.2884], ["O", "4e", 0.3225, 0.1623, 0.6152], ["N", "4e", 0.3802, 0.6249, 0.5661], ["Cl", "4e", 0.0515, 0.2283, 0.2913]], "relaxed_in": "r²SCAN+rVV10", "starting_structure": "a measured one from the Crystallography Open Database"}, "ground_state": {"method": "r²SCAN+rVV10", "program": "our DFT code", "energy_above_hull_meV_per_atom": 262, "magnetic_order": "none"}, "notes_on_the_results": {"notes": ["The remaining notes are on the crystal's structure and ground state.", "Its volume ends 8% smaller and its cell's b ends 7% shorter than in the measured structure from which it began. The calculation leaves out thermal and zero-point expansion.", "In our tests on crystals of molecules, so narrow a gap in r²SCAN+rVV10 was typically 25 to 40% narrower than HSE06's, which may itself be too narrow."]}, "run_times": {"this_property": ["Our DFT code, r²SCAN+rVV10 single point with density of states (68 atoms, 3×3×3 k-mesh, 7×7×7 k-mesh for the density of states): 2.3 min on 16 vCPUs (AMD EPYC)."]}}